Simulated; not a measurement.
{"formula": "Cu3NiSe4", "space_group": "I-42m", "property": "magnetic moments under pressure", "method": {"name": "r²SCAN, from cells of slightly less and more volume with the shape and atoms relaxed, at 0 K", "program": "dft", "known_error": "In our tests of r²SCAN on three strongly magnetic metals, the net moment's fall with pressure was within 12% of the measured one in two of them, but three times too small in YFe₂, and in 29 crystals whose d ln m/d ln V was 1 or more, another meta-GGA found no magnetic order in half, and typically differed by a factor of two in the rest."}, "notes": ["The remaining notes are on the crystal's structure and ground state.", "A non-collinear magnetic order, of which none was calculated, may be lower.", "Without a U, r²SCAN can turn an insulating sulfide or selenide with moments into a metal, as r²SCAN did GaV₄S₈ in our tests, though most such metals had no gap in HSE06 either.", "r²SCAN can give a metal moments that are too large, or that the real one lacks, and can choose the wrong order."], "caution": "The crystal's structure or ground state is in some doubt; see the notes after the results.", "values": {"log_moment_slope_with_log_volume": 3.06, "hydrostatic_bulk_modulus_GPa": 75.3}, "structure": {"cell": {"a": 5.421, "c": 10.849}, "sites": [["Cu", "2a", 0, 0, 0], ["Cu", "4d", 0, 0.5, 0.25], ["Ni", "2b", 0, 0, 0.5], ["Se", "8i", 0.2443, 0.2443, 0.3775]], "relaxed_in": "r²SCAN", "starting_structure": "a calculated one from the Open Quantum Materials Database"}, "ground_state": {"method": "r²SCAN", "program": "dft", "energy_above_hull_meV_per_atom": 47, "magnetic_order": "antiferromagnetic", "kind_of_order_is_decided_in_this_method": false}, "notes_on_the_results": {"notes": ["With 2% less and more volume (steps of 0.02 in ln V), and the shape and atoms relaxed, in the same magnetic order, the pressure changes by +1.57 and −1.44 GPa, which is a bulk modulus of 75.3 GPa. Each 1% of volume changes a by 0.31% and c by 0.39%.", "The integral of the spin density's size, which is 0.18 μB per atom, changes by −6.36% when squeezed and by +5.87% when stretched, so d ln m/d ln V is 3.06.", "The remaining notes are on the crystal's structure and ground state.", "The magnetic order is undecided, since the lowest states are too close to rank with confidence.", "In its magnetic order, a distortion strains the crystal by up to 0.4% and shifts atoms by up to 0.03 Å, which is averaged out in the structure that is given."]}, "run_times": {"this_property": ["r²SCAN relaxation in a fixed cell, 8 runs (16 atoms, 300 k-points, spin-polarised): from 41 s to 3.8 min (both of those: 2 steps) on 16 vCPUs, summing to 17 min."]}}